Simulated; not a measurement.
{"formula": "Tl3TiF6", "space_group": "Immm", "property": "Bader charges", "method": {"name": "r²SCAN+U (U = 1.4 eV on Ti), with Bader's analysis of the density", "program": "our DFT code", "known_error": "In our tests on over 100 crystals, our DFT code's and VASP's mean charges of an element differed by 0.01 e in the median, and by about 0.3 e at most, in perchlorates, where our DFT code's match a calculation with all the electrons."}, "notes": ["A Bader charge is not an oxidation state: in a salt it's usually smaller, and in an alloy it also counts how the atoms share the space.", "Our own script averages the atoms' charges, and gives any maximum of the density on a bond between two like atoms of a non-metal or metalloid to those atoms.", "The values leave out spin–orbit coupling.", "The remaining notes are on the crystal's structure and ground state.", "In our tests on five chlorides and bromides, the gap in r²SCAN with a U was up to 1.5 eV too narrow. We have tested no fluoride, whose gap may be several eV too narrow.", "With spin–orbit coupling a gap in r²SCAN+U is usually too narrow, so it needn't be nearer the real one than the gap without.", "r²SCAN+U can choose the wrong magnetic order, or give one to a crystal that really has none.", "A U can give moments to a compound with one d electron that really has none, as it does the metal SrVO₃, and VO₂, whose ions really pair.", "With a U, an order of the d orbitals can distort a crystal far more than it really does."], "caution": "The crystal's structure or ground state is in some doubt; see the notes after the results.", "values": {"mean_charges_e": {"Tl": 0.88, "Ti": 2.19, "F": -0.8}, "mean_basin_volumes_Å3": {"Tl": 31.1, "Ti": 8.0, "F": 15.7}}, "structure": {"cell": {"a": 5.97, "b": 7.056, "c": 9.308}, "sites": [["Tl", "2a", 0, 0, 0], ["Tl", "4j", 0.5, 0, 0.2869], ["Ti", "2c", 0.5, 0.5, 0], ["F", "4i", 0, 0, 0.2856], ["F", "8n", 0.2518, 0.3158, 0]], "relaxed_in": "r²SCAN+U (U = 1.4 eV on Ti)", "starting_structure": "a calculated one from the Materials Project"}, "ground_state": {"method": "r²SCAN+U", "program": "our DFT code", "energy_above_hull_meV_per_atom": 51, "magnetic_order": "ferromagnetic", "kind_of_order_is_decided_in_this_method": false}, "notes_on_the_results": {"notes": ["The remaining notes are on the crystal's structure and ground state.", "The crystal's relaxation began in space group Fm-3m with 10 atoms in the primitive cell, and didn't keep that symmetry.", "Another structure of this formula, one from the Materials Project in space group Immm too but with its atoms arranged differently, lies 6 meV per atom below the crystal.", "The magnetic order is undecided, since the lowest states are too close to rank with confidence."]}, "run_times": {"this_property": ["Our DFT code, r²SCAN+U single point with Bader charges (10 atoms, 240 k-points, spin-polarised): 41 s on 4 vCPUs (AMD EPYC)."]}}